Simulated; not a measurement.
{"formula": "HgZnSe2", "space_group": "P-4m2", "property": "Seebeck coefficient against doping and temperature", "of": {"carriers": "electrons"}, "method": {"name": "Boltzmann equation at a constant relaxation time, on r²SCAN's bands with spin–orbit coupling and without rVV10", "program": "The DFT code and BoltzTraP2 26.3.1", "known_error": "In our tests on 18 doped crystals with gaps under 1 eV in r²SCAN, it missed 76 measured coefficients by 24 μV/K in the median, and nine in ten by under 100."}, "notes": ["BoltzTraP2 interpolated the bands from 145 k-points that symmetry leaves distinct, and misses further points near the edges by about 1 meV.", "The undoped values hang on the gap, and the coefficient above all on the assumption that electrons and holes have the same relaxation time. At 300 K they hold only for a perfect crystal, since a real one's defects can outnumber so few carriers.", "Each mass is that of one parabolic band with as many electrons and the same conductivity or Seebeck coefficient. Those are of the electrons alone, and count the undoped crystal's own among them.", "The values without an axis are for grains of all orientations side by side.", "While one sign of carrier conducts, the coefficient depends on how the relaxation time changes with energy, and not on its length. The second set of values has scattering in proportion to the density of states, which in doped crystals missed measurements by more, nearly always falling short, and sometimes had the wrong sign.", "The highest power factor is sought among the dopings of 10¹⁷ to 10²¹ per cm³ that give the coefficient the carriers' own sign, and leave the Fermi level within 0.5 eV of the gap.", "Doping only moves the Fermi level in the static crystal's bands, which is crude at 10²¹ per cm³. Phonon drag and polarons are left out, and whether the crystal can be so doped or so heated isn't calculated."], "caution": "Some of these results are doubtful; see the notes after them.", "structure": {"cell": {"a": 4.135, "c": 5.965}, "sites": [["Hg", "1a", 0, 0, 0], ["Zn", "1c", 0.5, 0.5, 0.5], ["Se", "2g", 0, 0.5, 0.2772]], "relaxed_in": "r²SCAN+rVV10", "starting_structure": "a calculated one from the Open Quantum Materials Database"}, "values": {"net_doping_per_cm3": [1e+18, 1e+19, 1e+20, 1e+21], "seebeck_coefficient_microvolt_per_K": {"300 K": [-133, -45, null, null], "600 K": [-210, -89, null, null], "900 K": [-171, -127, null, null]}, "seebeck_coefficient_with_scattering_by_density_of_states_microvolt_per_K": {"300 K": [-78, -9, null, null], "600 K": [-144, -26, null, null], "900 K": [-139, -51, null, null]}, "seebeck_coefficient_by_axis_microvolt_per_K": {"a": {"300 K": [-132, -44, null, null], "600 K": [-208, -87, null, null], "900 K": [-170, -125, null, null]}, "c": {"300 K": [-138, -48, null, null], "600 K": [-216, -94, null, null], "900 K": [-173, -134, null, null]}}, "conductivity_over_relaxation_time_1e18_per_ohm_m_s": {"300 K": [0.46, 3.0, null, null], "600 K": [0.41, 2.8, null, null], "900 K": [0.76, 2.6, null, null]}, "conductivity_over_relaxation_time_by_axis_1e18_per_ohm_m_s": {"a": {"300 K": [0.51, 3.2, null, null], "600 K": [0.46, 3.1, null, null], "900 K": [0.84, 2.9, null, null]}, "c": {"300 K": [0.34, 2.4, null, null], "600 K": [0.32, 2.3, null, null], "900 K": [0.61, 2.2, null, null]}}, "undoped_seebeck_coefficient_microvolt_per_K": {"300 K": -442, "600 K": -228, "900 K": -156}, "undoped_seebeck_coefficient_with_scattering_by_density_of_states_microvolt_per_K": {"300 K": -511, "600 K": -242, "900 K": -157}, "undoped_seebeck_coefficient_by_axis_microvolt_per_K": {"a": {"300 K": -437, "600 K": -229, "900 K": -156}, "c": {"300 K": -457, "600 K": -226, "900 K": -154}}, "undoped_conductivity_over_relaxation_time_1e18_per_ohm_m_s": {"300 K": 0.0021, "600 K": 0.13, "900 K": 0.62}, "undoped_conductivity_over_relaxation_time_by_axis_1e18_per_ohm_m_s": {"a": {"300 K": 0.0024, "600 K": 0.15, "900 K": 0.69}, "c": {"300 K": 0.0015, "600 K": 0.099, "900 K": 0.5}}, "undoped_carriers_of_each_sign_per_cm3": {"300 K": 3600000000000000.0, "600 K": 2.9e+17, "900 K": 1.8e+18}, "fermi_level_above_the_conduction_band_bottom_eV": {"300 K": [0.06, 0.24, null, null], "600 K": [0.02, 0.23, null, null], "900 K": [0.03, 0.2, null, null]}, "conductivity_mass_in_electron_masses": {"300 K": [0.062, 0.095, null, null], "600 K": [0.073, 0.1, null, null], "900 K": [0.09, 0.11, null, null]}, "seebeck_mass_in_electron_masses": {"300 K": [0.052, 0.07, null, null], "600 K": [0.058, 0.073, null, null], "900 K": [0.067, 0.077, null, null]}, "highest_power_factor_over_relaxation_time_1e10_W_per_m_K2_s": {"300 K": 0.81, "600 K": 2.3, "900 K": 4.4}, "doping_at_that_power_factor_per_cm3": {"300 K": 1e+18, "600 K": 5e+18, "900 K": 2e+19}, "seebeck_coefficient_at_that_power_factor_microvolt_per_K": {"300 K": -133, "600 K": -123, "900 K": -106}, "gap_of_these_bands_eV": 0.3}, "ground_state": {"method": "r²SCAN+rVV10", "program": "dft", "energy_above_hull_meV_per_atom": 27, "magnetic_order": "none"}, "notes_on_the_results": {"notes": ["The undoped crystal's own electrons and holes change the coefficient by 10 μV/K or more up to 10¹⁸ per cm³ at 600 K and up to 10¹⁸ at 900 K, and the second set's often at heavier doping and lower temperature too. Those values hang on the gap, and on giving electrons and holes the same relaxation time. r²SCAN usually makes a gap too narrow. HSE06 gives these bands a gap of 0.79 eV.", "The bands have a gap of 0.30 eV, against a gap of 0.40 eV without spin–orbit coupling.", "Within 0.3 eV of their bottom, the conduction bands have minima at Γ (one valley).", "A null Seebeck coefficient at one doping is where the Fermi level would lie over 0.5 eV beyond the gap, which wasn't calculated.", "The remaining notes are on the crystal's structure and ground state.", "Another structure of this formula, one from Alexandria in space group I-42d, lies 11 meV per atom below the crystal.", "In r²SCAN+rVV10, a gap as narrow as this crystal's is often half the real one, or less."]}, "run_times": {"this_property": ["r²SCAN single point, 2 runs (4 atoms): 8 s (96 k-points) and 8 s (392 k-points) on 4 vCPUs (AMD EPYC).", "r²SCAN single point with band energies, 3 runs (4 atoms, 216 k-points): from 6 s (bands at 3 k-points) to 12 s (bands at 138 k-points) on 4 vCPUs (AMD EPYC), summing to 25 s.", "r²SCAN+SOC single point with band energies, 4 runs (4 atoms, 245 k-points): from 36 s (bands at 19 k-points) to 54 s (bands at 46 k-points) on 4 vCPUs (Intel Xeon), summing to 3.0 min.", "BoltzTraP2, band interpolation and Boltzmann transport (4 atoms, 8 bands, 145 irreducible k-points): 12 s on 4 vCPUs (AMD EPYC).", "BoltzTraP2, band interpolation and search for valleys (4 atoms, 8 bands, 145 irreducible k-points): 12 s on 4 vCPUs (AMD EPYC).", "Together these used 16 vCPU-minutes."]}}